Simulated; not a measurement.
{"formula": "Li2UF5", "space_group": "Pmmn", "property": "refractive index and optical absorption", "method": {"name": "r²SCAN+U by independent particles, moved to HSE06's gap, without excitons, local fields, phonons or spin–orbit coupling", "program": "dft", "known_error": "We have no test on magnets, and in our tests on 54 other crystals with direct gaps over 1.2 eV, it missed the refractive index measured below the gap by 3% on average."}, "notes": ["In a magnet one shift for all transitions is crude, and those within an ion's own shell, which colour many such crystals, are missing. With uranium, spin–orbit coupling could lower the edge by anything from almost nothing to about 1.2 eV, and no value from this spectrum is corrected for that. If p, d or f levels of uranium form a band edge, spin–orbit coupling mixes them, which can brighten a weak or forbidden transition, though not one that parity forbids, and can shrink the spread between polarisations. r²SCAN+U misplaces the f levels of uranium, so the transitions from or to them are unreliable.", "Spin–orbit coupling, which is left out, splits a partly filled f shell, and may change the gap and this spectrum markedly.", "The onsets share the error of HSE06's gap. We have no test on such magnets, and in our tests on four magnetic dioxides of actinides HSE06 missed the measured gap by 0.3 eV on average.", "The remaining notes are on the crystal's structure and ground state.", "The ground state's moments on uranium are the spins alone, without the orbital moments that spin–orbit coupling brings. The real moments on uranium, and their order, may be quite different, or they may vanish.", "In our tests on UO₂, CeO₂ and CeF₃, the gap in r²SCAN+U was about 1 to 3 eV too narrow (against the measured gaps in Chen and Kaltsoyannis, J. Phys. Chem. C 126, 11426, 2022; Lukens et al., Chemical Science, 2023; and Itoh et al., Journal of Luminescence, 2009).", "With spin–orbit coupling a gap in r²SCAN+U is usually too narrow, so it needn't be nearer the real one than the gap without.", "r²SCAN+U can choose the wrong magnetic order, or give one to a crystal that really has none."], "values": {"refractive_index_at_long_wavelengths": 1.56, "electronic_permittivity": 2.42, "refractive_index_at_589_nm": 1.58, "refractive_index_at_589_nm_by_polarisation": {"along a": 1.63, "along b": 1.56, "along c": 1.55}, "birefringence_at_long_wavelengths": 0.058, "birefringence_at_589_nm": 0.076, "abbe_number": 24, "onset_of_direct_absorption_at_1_per_μm_eV": 3.2, "onset_above_band_gap_eV": 0.4, "onset_of_direct_absorption_at_10_per_μm_eV": 3.73, "direct_absorption_at_589_nm_per_μm": 0, "efficiency_of_an_ideal_solar_cell_0.5_μm_thick_by_direct_absorption_percent": 3.2}, "structure": {"origin_choice": 2, "cell": {"a": 3.738, "b": 11.297, "c": 4.808}, "sites": [["Li", "4e", 0.25, 0.5819, 0.0959], ["U", "2a", 0.25, 0.25, 0.3608], ["F", "2b", 0.25, 0.75, 0.9608], ["F", "4e", 0.25, 0.0854, 0.0453], ["F", "4e", 0.25, 0.6292, 0.467]], "relaxed_in": "r²SCAN+U (U = 1 eV on uranium)", "starting_structure": "a calculated one from the Alexandria database"}, "ground_state": {"method": "r²SCAN+U", "program": "dft", "energy_above_hull_meV_per_atom": 82, "magnetic_order": "antiferromagnetic"}, "notes_on_the_results": {"notes": ["Every transition is moved up by 0.80 eV, which makes the least direct gap 2.81 eV, as in HSE06. That is also its band gap.", "The transition across r²SCAN+U's least direct gap is forbidden or nearly so: its Kane energy 2|p|²/m is under 0.01 eV. No transition at that point up to 3.0 eV higher has a mean Kane energy of 1 eV.", "Direct absorption that is under 1 per μm, but can still matter in a thick piece, begins at the least direct gap of 2.81 eV.", "Some polarisation reaches 1 per μm at 3.06 eV, and at 3.66 eV all of them do, a spread of 0.60 eV. By axis, it is first reached at 3.06 eV along a, 3.25 eV along b and 3.66 eV along c.", "Up to 10 eV, the mean ε₂, smoothed by 0.1 eV, has 5 peaks, of which the lowest in energy and the most prominent are 0.66 at 3.8 eV, 0.29 at 4.4 eV, 0.52 at 5.1 eV and 0.53 at 6.1 eV.", "Sunlight (AM1.5G) offers 3.0 mA/cm² above the band gap of 2.81 eV, of which a film 500 nm thick on a mirror, with no reflection at its front, absorbs 1.4. With only the radiative loss of a perfect absorber with that gap, a film's efficiency would be 3.2%."]}, "run_times": {"this_property": ["HSE06 single point with band energies, 2 runs (32 atoms, 18 k-points, bands at 6 k-points, spin-polarised): 9.4 to 14 min each on 16 vCPUs (Intel Xeon).", "PBEsol+U single point, 2 runs (32 atoms, 8 k-points, spin-polarised): 10 to 14 s each on 4 vCPUs (AMD EPYC).", "PBEsol+U search for the lowest filling of the orbitals (32 atoms, 8 k-points, spin-polarised, light settings): 41 s on 4 vCPUs (AMD EPYC).", "r²SCAN+U single point with independent-particle optics, 2 runs (32 atoms, 108 k-points, spin-polarised): 1.9 min (1 k-point for the optics, 93 empty bands) and 28 min (138 empty bands, k·p interpolation between the k-points) on 16 vCPUs (Intel Xeon).", "Together these used 14 vCPU-hours."]}}